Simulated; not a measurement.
{"material": "amorphous SiO₂/largely crystalline HfO₂ with an oxide layer of Ce, at 3.6×10¹⁴ cations/cm²", "family": "thinner and thicker dipole layers between amorphous silica and largely crystalline hafnia", "design": {"dopant": "Ce", "codopant": null, "share": 50, "cations": 4}, "added_cations_1e14_per_cm2": {"Ce": 3.63}, "method": "Learned potentials made this structure. NEP89 quenched the two films, and PET-MAD relaxed them, and then, with every mass set to 25 u, melted the middle of the stack at 5000 K, held it at 3200 K for 4.5 ps, cooled it to 1400 K in 9 ps and then to 100 K, and relaxed it. r²SCAN at 500 eV (PAW, Γ point, dipole correction) then relaxed it for up to 12 steps, towards 0.12 eV/Å. Atoms tagged 0 stayed where the potentials put them, and those tagged 2 moved as one body. The undoped stacks' and crystalline oxides' values were calculated beforehand in the DFT code, with the same PAW files. A threshold shift is the vacuum step of a blank, which is the same stack with a layer of HfO₂, less this stack's. The blank's layer has as many cations as this one. What HSE06 adds to the blank is taken from a blank with eight. No cell was tested for whether bonds still join the silica to the hafnia.", "check_against_measurements": "At this dose the method failed its check. With La, Al and Y, mean shifts from the blank were 0.165 V off, where predicting no shift gives 0.166, though the three came out in the measured order. From the stack with no layer, which wasn't the check's zero, they were 0.05 V off. The measured values were interpolated or scaled from other doses, and the other elements and quantities are unchecked at this one. No measured shift was compared for Ce.", "limits": "There is no silicon channel, gate metal or fixed charge, and the layer was put at the interface by hand. The potentials have no explicit long-range electrostatics. PET-MAD's energies favour large dipoles more than r²SCAN's do, so it probably exaggerates differences between layers. The slab's free faces can set its gap. The melt's height is fixed by an assumed volume for each oxide, which the added thickness mostly repeats.", "note": "This is one small glass. Its step scatters from glass to glass by 0.6 to 1.2 V, depending on the layer, so only the mean of many is a prediction. A state's shares are as the DFT code divides it among the atoms, and another division would give other shares.", "zero_of_the_shifts": "The blank only adds HfO₂ to HfO₂, which should shift nothing, yet its vacuum step lies 0.21 ± 0.05 V from that of the stack with no layer, for an unknown cause. So the zero of these shifts is unsure by about that much, and those from the blank were mostly more negative than the measured ones.", "threshold_shift_of_all_cells_V": {"mean": -0.343, "standard_error": 0.061, "cells": 125, "mean_from_the_stack_with_no_layer": -0.133}, "r2SCAN": {"vacuum_step_hafnia_less_silica_eV": -1.246, "slab_gap_eV": 1.974, "highest_filled_state_shares": {"O": 0.95, "Si": 0.0, "Hf": 0.04, "Ce": 0.01}, "lowest_empty_state_shares": {"O": 0.04, "Si": 0.0, "Hf": 0.0, "Ce": 0.95}, "threshold_shift_V": -0.426, "largest_force_left_eV_per_angstrom": 0.047, "dopants": {"Ce": {"effective_coordination_number": 4.43, "oxygen_bond_angstrom": 2.194, "share_of_its_oxygens_on_Si": 0.44, "share_of_its_oxygens_on_Hf": 0.67}}, "Si_O_Si_bridges": 43, "oxygens_on_one_Si": 10, "O_O_bonds": 0}, "structure_from_the_learned_potentials": {"cell_angstrom": [10.5, 10.5, 28.0], "elements": "O Si O O O O O O O O O O O Si Si Si O O Si Si O O O O Si Si O Si Si O Si O Si O O O O Si O Si Si O O O Si O O O O O Si O O O O O O O Si O Si O Si O O Si Si Si Si O O O Hf O O Hf Hf O O O O O O O O O O O O Hf O O O Hf O Hf O O O O O O Hf O Hf O O Hf Hf Hf O O Hf O O O Hf Hf O O O O Hf O Hf Hf O Hf O Hf O Hf O O Hf Hf O O O Hf O O O Hf O O O O Ce O O Ce O Ce O Ce", "tags": "011001110001000011001101111100011001001110000010100101100001111000110011111211222221112122211112112122211122112122221122112121221122211222111212111111111111", "positions_angstrom": [[9.02, 7.674, 6.157], [5.58, 6.157, 14.449], [3.626, 7.352, 10.773], [6.569, 7.898, 8.767], [5.704, 0.952, 7.809], [0.669, 3.347, 15.345], [5.43, 7.046, 13.026], [2.591, 1.718, 9.825], [7.184, 9.766, 6.219], [5.627, 4.313, 5.591], [6.888, 3.154, 7.476], [1.144, 4.722, 12.204], [9.786, 10.264, 6.117], [10.114, 6.482, 6.495], [3.222, 9.884, 6.437], [6.782, 3.162, 5.848], [5.116, 0.523, 16.78], [2.158, 8.778, 12.899], [4.653, 4.762, 6.857], [9.652, 3.538, 6.132], [5.74, 6.026, 10.528], [10.424, 9.292, 11.653], [3.261, 10.345, 7.989], [5.85, 2.414, 9.863], [4.699, 6.501, 11.692], [2.444, 6.597, 9.947], [1.98, 9.685, 10.139], [9.216, 8.25, 12.017], [9.175, 4.836, 8.754], [6.327, 1.685, 5.357], [5.993, 0.391, 6.285], [6.833, 10.34, 10.047], [1.498, 9.621, 11.706], [0.166, 2.249, 5.99], [3.303, 5.57, 6.432], [2.707, 4.954, 10.066], [5.41, 5.811, 7.823], [2.508, 6.942, 6.849], [6.72, 6.732, 15.418], [3.103, 1.462, 11.351], [7.6, 9.004, 9.446], [2.224, 7.022, 8.442], [3.272, 8.268, 6.357], [9.987, 6.098, 8.087], [8.67, 9.215, 6.648], [1.891, 0.118, 5.816], [8.261, 8.252, 10.702], [4.352, 3.371, 7.693], [4.531, 0.709, 11.284], [10.084, 5.055, 5.685], [0.534, 0.724, 6.519], [9.858, 4.694, 10.248], [1.067, 7.062, 6.138], [1.96, 0.669, 12.186], [6.807, 1.64, 12.15], [8.748, 9.251, 8.269], [8.274, 3.358, 5.276], [9.363, 3.619, 7.715], [5.638, 2.512, 8.282], [3.201, 2.952, 12.001], [6.087, 1.085, 10.838], [3.724, 5.35, 12.394], [0.072, 5.692, 11.337], [4.597, 10.316, 5.717], [0.81, 0.624, 8.149], [6.348, 6.304, 9.023], [2.657, 4.427, 11.602], [5.318, 10.062, 15.431], [2.168, 0.381, 9.039], [7.698, 5.417, 9.018], [8.516, 8.838, 13.328], [1.02, 6.818, 10.652], [0.292, 7.674, 17.245], [7.299, 1.893, 15.249], [7.4, 8.889, 19.041], [2.087, 0.772, 22.292], [2.112, 10.282, 18.612], [5.651, 3.354, 17.15], [3.836, 7.171, 22.723], [3.836, 9.978, 22.664], [7.335, 9.98, 22.672], [7.338, 1.921, 22.722], [3.837, 4.728, 22.669], [7.377, 3.634, 19.08], [9.173, 6.469, 16.998], [3.73, 2.958, 15.232], [9.077, 4.775, 20.716], [4.161, 6.178, 15.334], [9.086, 7.496, 20.908], [9.086, 0.774, 22.294], [5.585, 10.023, 20.71], [2.234, 3.644, 17.252], [0.383, 8.5, 15.292], [5.524, 9.977, 18.62], [0.289, 8.889, 18.976], [2.087, 6.022, 22.296], [6.832, 9.474, 15.601], [4.962, 0.517, 14.186], [9.076, 10.023, 20.71], [0.366, 6.191, 18.836], [7.335, 4.73, 22.677], [5.586, 4.774, 20.715], [5.588, 0.773, 22.295], [7.128, 6.088, 18.372], [5.605, 4.77, 18.645], [2.134, 8.856, 17.105], [3.837, 1.919, 22.722], [0.338, 3.359, 21.196], [0.38, 2.424, 17.274], [2.066, 5.094, 18.633], [2.084, 4.77, 20.713], [0.223, 0.541, 14.486], [3.839, 8.608, 21.193], [2.088, 2.244, 20.904], [5.587, 7.496, 20.91], [2.084, 10.019, 20.709], [7.417, 7.661, 17.016], [9.07, 5.091, 18.544], [0.335, 9.978, 22.661], [0.338, 7.171, 22.722], [3.846, 0.89, 18.85], [0.369, 0.935, 18.798], [0.337, 8.608, 21.192], [3.744, 8.865, 19.09], [7.337, 3.364, 21.199], [9.081, 10.303, 18.601], [7.338, 7.172, 22.724], [3.838, 3.359, 21.196], [9.095, 3.644, 17.148], [7.513, 2.372, 17.203], [0.339, 1.919, 22.721], [9.086, 6.025, 22.299], [5.589, 2.246, 20.91], [0.364, 3.657, 18.993], [3.707, 7.512, 16.92], [5.588, 6.024, 22.3], [9.087, 2.247, 20.908], [0.336, 4.729, 22.667], [4.11, 8.95, 15.404], [3.833, 2.262, 17.324], [3.877, 3.566, 19.087], [2.087, 7.493, 20.906], [7.238, 0.862, 18.521], [7.336, 8.613, 21.196], [1.875, 6.267, 16.777], [9.603, 6.639, 12.216], [3.964, 6.036, 18.365], [9.046, 9.009, 17.013], [1.932, 9.824, 14.821], [2.091, 1.076, 16.879], [5.508, 8.254, 17.474], [5.75, 2.516, 13.918], [9.25, 1.116, 16.908], [8.907, 10.22, 14.91], [5.932, 4.628, 14.007], [2.253, 4.467, 15.091]]}, "structure_after_r2SCAN": {"cell_angstrom": [10.5, 10.5, 28.0], "elements": "O Si O O O O O O O O O O O Si Si Si O O Si Si O O O O Si Si O Si Si O Si O Si O O O O Si O Si Si O O O Si O O O O O Si O O O O O O O Si O Si O Si O O Si Si Si Si O O O Hf O O Hf Hf O O O O O O O O O O O O Hf O O O Hf O Hf O O O O O O Hf O Hf O O Hf Hf Hf O O Hf O O O Hf Hf O O O O Hf O Hf Hf O Hf O Hf O Hf O O Hf Hf O O O Hf O O O Hf O O O O Ce O O Ce O Ce O Ce", "tags": "011001110001000011001101111100011001001110000010100101100001111000110011111211222221112122211112112122211122112122221122112121221122211222111212111111111111", "positions_angstrom": [[9.02, 7.674, 6.157], [5.676, 6.067, 14.367], [3.636, 7.328, 10.751], [6.569, 7.898, 8.767], [5.704, 0.952, 7.809], [0.831, 3.254, 15.239], [5.452, 7.007, 12.995], [2.604, 1.703, 9.838], [7.184, 9.766, 6.219], [5.627, 4.313, 5.591], [6.888, 3.154, 7.476], [1.15, 4.684, 12.169], [9.786, 10.264, 6.117], [10.114, 6.482, 6.495], [3.222, 9.884, 6.437], [6.782, 3.162, 5.848], [5.194, 0.398, 16.656], [2.254, 8.693, 12.816], [4.653, 4.762, 6.857], [9.652, 3.538, 6.132], [5.739, 5.993, 10.515], [10.459, 9.25, 11.697], [3.261, 10.345, 7.989], [5.863, 2.406, 9.859], [4.702, 6.473, 11.672], [2.453, 6.571, 9.933], [1.967, 9.665, 10.109], [9.236, 8.207, 12.004], [9.175, 4.836, 8.754], [6.327, 1.685, 5.357], [5.993, 0.391, 6.285], [6.844, 10.316, 10.03], [1.538, 9.564, 11.682], [0.166, 2.249, 5.99], [3.303, 5.57, 6.432], [2.721, 4.927, 10.034], [5.41, 5.811, 7.823], [2.508, 6.942, 6.849], [6.844, 6.616, 15.313], [3.128, 1.436, 11.357], [7.614, 8.987, 9.442], [2.224, 7.022, 8.442], [3.272, 8.268, 6.357], [9.987, 6.098, 8.087], [8.67, 9.215, 6.648], [1.891, 0.118, 5.816], [8.31, 8.223, 10.672], [4.352, 3.371, 7.693], [4.568, 0.717, 11.286], [10.084, 5.055, 5.685], [0.534, 0.724, 6.519], [9.863, 4.669, 10.237], [1.067, 7.062, 6.138], [2.014, 0.602, 12.188], [6.899, 1.604, 12.097], [8.748, 9.251, 8.269], [8.274, 3.358, 5.276], [9.363, 3.619, 7.715], [5.638, 2.512, 8.282], [3.176, 2.928, 12.005], [6.122, 1.067, 10.813], [3.718, 5.322, 12.368], [0.078, 5.66, 11.321], [4.597, 10.316, 5.717], [0.81, 0.624, 8.149], [6.348, 6.304, 9.023], [2.658, 4.398, 11.566], [5.437, 9.934, 15.319], [2.168, 0.381, 9.039], [7.698, 5.417, 9.018], [8.5, 8.784, 13.294], [1.027, 6.784, 10.637], [0.414, 7.578, 17.117], [7.463, 1.751, 15.177], [7.544, 8.777, 18.918], [2.224, 0.662, 22.17], [2.244, 10.179, 18.505], [5.792, 3.241, 17.024], [3.973, 7.061, 22.602], [3.973, 9.868, 22.543], [7.472, 9.87, 22.551], [7.475, 1.812, 22.601], [3.974, 4.619, 22.548], [7.518, 3.52, 18.958], [9.296, 6.38, 16.89], [3.877, 2.802, 15.134], [9.214, 4.665, 20.594], [4.289, 6.055, 15.288], [9.223, 7.387, 20.787], [9.223, 0.665, 22.173], [5.722, 9.913, 20.589], [2.388, 3.545, 17.132], [0.489, 8.429, 15.18], [5.658, 9.872, 18.5], [0.412, 8.779, 18.855], [2.224, 5.913, 22.175], [6.945, 9.36, 15.558], [5.137, 0.371, 14.054], [9.213, 9.914, 20.589], [0.496, 6.086, 18.713], [7.472, 4.621, 22.556], [5.723, 4.665, 20.594], [5.725, 0.664, 22.174], [7.258, 5.968, 18.25], [5.735, 4.662, 18.527], [2.246, 8.769, 16.985], [3.974, 1.809, 22.601], [0.475, 3.25, 21.075], [0.526, 2.32, 17.161], [2.195, 4.99, 18.522], [2.221, 4.661, 20.592], [0.34, 0.476, 14.458], [3.976, 8.499, 21.072], [2.225, 2.134, 20.783], [5.724, 7.386, 20.789], [2.221, 9.91, 20.588], [7.544, 7.565, 16.902], [9.202, 4.995, 18.429], [0.472, 9.869, 22.54], [0.475, 7.061, 22.601], [3.982, 0.778, 18.753], [0.511, 0.831, 18.697], [0.474, 8.498, 21.071], [3.859, 8.742, 18.954], [7.474, 3.255, 21.078], [9.215, 10.19, 18.495], [7.475, 7.063, 22.603], [3.975, 3.25, 21.074], [9.241, 3.559, 17.029], [7.663, 2.28, 17.126], [0.476, 1.81, 22.6], [9.222, 5.915, 22.178], [5.726, 2.137, 20.789], [0.516, 3.55, 18.868], [3.825, 7.434, 16.854], [5.725, 5.914, 22.179], [9.224, 2.138, 20.787], [0.473, 4.619, 22.546], [4.237, 8.818, 15.302], [3.969, 2.153, 17.228], [4.022, 3.449, 18.969], [2.224, 7.384, 20.785], [7.346, 0.744, 18.396], [7.473, 8.504, 21.075], [2.004, 6.172, 16.662], [9.624, 6.603, 12.218], [4.097, 5.911, 18.249], [9.173, 8.923, 16.89], [2.053, 9.752, 14.742], [2.224, 0.981, 16.779], [5.638, 8.124, 17.398], [5.887, 2.422, 13.89], [9.382, 1.033, 16.848], [8.989, 10.187, 14.839], [5.997, 4.557, 13.865], [2.421, 4.373, 14.985]]}, "run_times": ["melt and quench of 2 cells with the learned potential PET-MAD, 64 runs (156 atoms): 2,606 to 5,207 s each on 4 vCPUs (AMD EPYC, Intel Xeon).", "r²SCAN relaxation, 128 runs (156 atoms): 310 to 4,120 s each on 16 vCPUs (AMD EPYC, Intel Xeon).", "HSE06 single point, 4 runs (156 atoms): 414 to 1,351 s each on 16 vCPUs (AMD EPYC)."]}